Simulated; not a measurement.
{"step": "Al(CH3CH(CH2)CH3)2(Me-amd)* → Al(CH3CH(CH2)CH3)(Me-amd)* + CH3CH(CH2)CH3*", "abbreviations": {"CH3CH(CH2)CH3": "isobutyl, C4H9", "Me-amd": "N,N'-dimethylacetamidinate, C4H9N2"}, "face": "θ-CuAl₂(001)", "about": "Part of a network of reactions for the thermal atomic layer deposition of CuAl2 on itself. The slab was cut from the crystal at rev-vdW-DF2's lattice (a = 6.044, c = 4.870 Å), and is 7.1 Å thick, with its lowest 55% of atoms held and Al outermost. In rev-vdW-DF2 it had the lowest surface energy of 29 endings of 9 low-index faces that aren't polar, each in its smallest cell, at chemical potentials midway between those of the film's equilibria with its two neighbouring solids. In rev-vdW-DF2's tests of this slab with Cl, CO and an adatom, a finer k-mesh than the energies' moved an energy of adsorption by up to 0.07 eV (5.8%), a wider cell (where the site was the same) by 0.02 eV (1.8%), and more held layers by 0.10 eV (8.0%), where the percentages are of those energies' mean size. The film is taken to be this form of the crystal, though it may grow in another, or be amorphous.", "method": "Plane-wave PAW DFT in our DFT code. rev-vdW-DF2 made the structures and vibrations, from starts that learned potentials proposed, and r²SCAN+rVV10, optB88-vdW and RPBE are single points on those structures. optB88-vdW is close kin to rev-vdW-DF2, so their agreement shows little, and RPBE has no dispersion, so it binds large fragments too weakly. A star marks what is adsorbed. Each fragment is alone in its cell on a clean face, where a film that grows is crowded and rough. Energies are electronic, with no zero-point energy unless they say so. The slab is Al80Cu30, with its lowest 60 atoms held, in a cell of 1.83 nm² by 27.5 Å, with a dipole correction. Its k-mesh is 2×2 shifted for structures and 3×3 for energies, which are extrapolated from a Gaussian smearing of 0.2 eV. Each energy had a search for lower electronic states. rev-vdW-DF2's also tested for a magnet, and the other methods have spin only where it found one. Wavenumbers are with the slab held still, so by the reduced mass the stretch of a bond to one of its atoms is too low, by up to about half where that atom is much the lighter. Reactants and products are each at their lowest found, and apart, from runs that aren't among those timed here. Free molecules and solids were relaxed in rev-vdW-DF2 too, in cells and meshes of their own, and each method has one cutoff for them and the slab. Atoms count as bonded within 1.22 times the sum of their covalent radii plus 0.1 Å, and hollows of different stacking aren't told apart.", "search": "The learned potential PET-MAD began 18 scans and 40 guesses with the bonds half made, and refined the lowest, which it also tried at 24 other places. Another learned potential climbed from 32 copies of the lowest tops. DFT tried 4 of the lowest paths, and a lower one may exist. Moves between sites and conformers are taken to be faster than the step. One calculator jumped between all these structures, which is the likely cause of any warning on its trajectory's energy.", "known_errors": ["Against 15 barriers of small molecules on Ru, Rh, Ir and NiAl, derived from measurements (three are those of functionals that match molecular beams, one of them RPBE), the mean absolute error was 0.41 eV (46% of the mean size) in rev-vdW-DF2, 0.50 (55%) in r²SCAN+rVV10, 0.35 (39%) in optB88-vdW and 0.16 (18%) in RPBE. On average rev-vdW-DF2 put the 7 from the gas 0.56 eV (77%) too low, the 5 splittings on the surface 0.29 eV (31%) too low and the 3 recombinations 0.28 eV (22%) too high. In rev-vdW-DF2, 29 differences between them of over 0.2 eV (0.87 on average) were 58% off, and 86% had the right sign. So rev-vdW-DF2 missed our pass mark (0.2 eV and 25%, with differences under 50% off and 85% right in sign). RPBE met it. Trends between faces are barely tested. No measured case had a halogen, a precursor or a large ligand, or was on Mo or a silicide.", "In all 26 whole reactions that were checked against tabulated enthalpies (of metal halides, carbonyls and RuO₄), all four methods put the way from the gaseous precursor to the film too far uphill, by a mean 1.6 to 1.9 eV a molecule (47% to 57% of the mean size). Their spread doesn't show this error, and how it's shared among the steps is unknown.", "A random 162 steps were searched again on PET-MAD alone, about three times as hard and from another seed. In rev-vdW-DF2 its top was over 0.1 eV lower (about 14% of a typical barrier) in 24, and that much higher in 11. Only 10 of the lower ones were converged saddles that lead to the products, and those were at most 0.5 eV lower.", "As a test of the program alone, VASP made r²SCAN+rVV10 single points on the same structures for 1099 steps of smaller fragments without spin. Its barriers differed from our DFT code's by a mean 0.004 eV (0.6% of their mean size), and by at most 0.03."], "outcome": "The top is a saddle that was converged on DFT's forces, with a negative curvature along its mode. DFT relaxations from its two sides gave the structures before and after it. Those could stop at 0.05 eV/Å, so either may be a shelf and no true minimum.", "top_above_the_reactants_eV": {"rev-vdW-DF2": 0.7, "r²SCAN+rVV10": 0.69, "optB88-vdW": 0.78, "RPBE": 0.87, "range": "0.18 eV, 24% of their mean size (0.09 eV without RPBE)"}, "top_above_the_free_molecule_eV": {"rev-vdW-DF2": -1.22, "r²SCAN+rVV10": -1.42, "optB88-vdW": -1.34, "RPBE": 0.99, "range": "2.41 eV, 194% of their mean size (0.20 eV without RPBE)", "signs": "differ, but only by RPBE's"}, "reaction_energy_eV": {"rev-vdW-DF2": -0.19, "r²SCAN+rVV10": -0.23, "optB88-vdW": -0.09, "RPBE": -0.27, "range": "0.18 eV, 92% of their mean size (0.14 eV without RPBE)", "signs": "agree"}, "rates": {"about": "By transition-state theory, at kT/h over the highest in free energy of the top and the two sides, with no tunnelling, diffusion or count of equivalent paths. Where two fragments meet, a constant is per site, and is to be multiplied by both coverages. The adsorbate's atoms vibrate harmonically on a rigid slab, with imaginary modes and those under 50 cm⁻¹ raised to that, which understates the entropy of what is loosely bound.", "°C": [200, 300, 400], "forward": {"rev-vdW-DF2_zero_point_change_to_the_top_eV": 0.0, "rev-vdW-DF2_prefactor_over_the_top_at_300_°C_per_s": "8.6e+11", "log10_rate_constant_per_s": {"rev-vdW-DF2": [4.4, 5.7, 6.7], "r²SCAN+rVV10": [4.6, 5.9, 6.8], "optB88-vdW": [3.6, 5.1, 6.1], "RPBE": [2.6, 4.3, 5.4], "range": [2.0, 1.6, 1.4], "range_without_RPBE": [1.0, 0.8, 0.7]}}, "backward": {"rev-vdW-DF2_zero_point_change_to_the_top_eV": 0.04, "rev-vdW-DF2_prefactor_over_the_top_at_300_°C_per_s": "1.7e+11", "log10_rate_constant_per_s": {"rev-vdW-DF2": [1.3, 3.0, 4.2], "r²SCAN+rVV10": [1.1, 2.8, 4.1], "optB88-vdW": [1.6, 3.2, 4.4], "RPBE": [-1.3, 0.8, 2.3], "range": [2.9, 2.4, 2.1], "range_without_RPBE": [0.5, 0.4, 0.3]}}, "from_the_gas": {"about": "Of an ideal gas that is trapped at every collision, and then either leaves or takes this step, on 15 sites a nm².", "collisions_per_site_and_s_at_10_Pa": [5400.0, 4900.0, 4500.0], "log10_chance_per_collision": {"rev-vdW-DF2": [0.0, -0.1, -1.1], "r²SCAN+rVV10": [0.0, 0.0, -0.1], "optB88-vdW": [0.0, 0.0, -0.4], "RPBE": [-20.9, -18.9, -17.6], "range": [20.9, 18.9, 17.5], "range_without_RPBE": [0.0, 0.1, 1.0]}}}, "in_rev-vdW-DF2": {"apart": {"Al(CH3CH(CH2)CH3)2(Me-amd)*": "N to 1 Al (×2); C to 1 Al", "Al(CH3CH(CH2)CH3)(Me-amd)*": "Al to 4 Al and 1 Cu; N to 1 Al (×2); C to 1 Al", "CH3CH(CH2)CH3*": "C to 1 Al"}, "along_the_path": {"before": {"eV_against_the_top_on_the_structures_mesh": -0.69, "parting_Al1–C15_Å": 1.99, "bonded": "N to 1 Al (×2); C to 1 Al"}, "top": {"eV_against_the_top_on_the_structures_mesh": 0.0, "parting_Al1–C15_Å": 2.23, "bonded": "Al to 2 Al; C to 1 Al (×2); H to 1 Al; N to 1 Al (×2)"}, "after": {"eV_against_the_top_on_the_structures_mesh": -0.52, "parting_Al1–C15_Å": 3.57, "bonded": "Al to 3 Al and 1 Cu; C to 1 Al (×2); N to 1 Al (×2)"}}, "at_the_top": {"bonds_to_the_slab_Å": {"Al1–Al(s)": [3.1, 3.15], "C15–Al(s)": [2.31], "H16–Al(s)": [2.01], "N32–Al(s)": [2.0], "C33–Al(s)": [2.15], "N38–Al(s)": [1.92]}, "own_bonds_Å": {"Al1–C2": 2.01, "C2–C5": 1.54, "C5–C7": 1.53, "C5–C11": 1.53, "Al1–C15": 2.23, "C15–C18": 1.56, "C18–C20": 1.53, "C18–C24": 1.53, "Al1–N32": 1.97, "C28–N32": 1.48, "N32–C33": 1.53, "C33–C34": 1.52, "Al1–N38": 2.06, "C33–N38": 1.53, "N38–C39": 1.48}, "bader_charge_e": -1.78, "bader_charges_e": {"Al1": 2.21, "C2": -0.64, "C5": 0.09, "C7": 0.01, "C11": 0.03, "C15": -0.8, "C18": 0.08, "C20": 0.01, "C24": 0.02, "C28": 0.29, "N32": -1.48, "C33": -0.07, "C34": 0.01, "N38": -1.48, "C39": 0.3}, "work_function_eV": {"clean": 4.06, "with_it": 3.57}, "largest_move_of_a_slab_atom_Å": 0.53, "wavenumbers_cm-1": "33i 42 46 59 70 77 94 109 118 128 148 159 172 190 207 219 237 240 243 246 274 283 284 295 306 313 336 344 363 368 382 386 398 404 427 463 496 504 535 553 601 648 677 739 753 792 809 892 896 914 928 939 940 993 1000 1013 1022 1049 1051 1056 1072 1077 1093 1101 1128 1139 1146 1161 1165 1172 1192 1221 1295 1299 1304 1310 1338 1345 1350 1356 1364 1365 1389 1394 1396 1414 1421 1425 1427 1430 1434 1437 1441 1445 1448 1451 1452 1454 1457 2744 2870 2879 2894 2900 2902 2904 2907 2916 2923 2927 2930 2946 2959 2965 2966 2980 2985 2988 2989 2991 2995 2995 3010 3014 3017 3022", "structure_Å": "Al1 0.00 0.00 2.52; C2 -0.72 -0.18 4.38; H3 -0.02 0.35 5.04; H4 -0.64 -1.24 4.69; C5 -2.15 0.29 4.73; H6 -2.28 1.33 4.39; C7 -3.23 -0.55 4.04; H8 -3.17 -1.60 4.37; H9 -4.24 -0.18 4.27; H10 -3.11 -0.54 2.94; C11 -2.38 0.28 6.25; H12 -3.39 0.64 6.51; H13 -1.64 0.91 6.77; H14 -2.27 -0.75 6.65; C15 0.00 2.23 2.65; H16 -0.08 3.22 2.13; H17 -1.02 2.18 3.09; C18 1.04 2.53 3.77; H19 1.47 1.59 4.16; C20 2.20 3.40 3.28; H21 1.83 4.37 2.91; H22 2.92 3.59 4.09; H23 2.76 2.92 2.46; C24 0.35 3.24 4.94; H25 1.06 3.46 5.76; H26 -0.47 2.63 5.36; H27 -0.08 4.19 4.61; C28 3.02 -0.27 2.80; H29 3.24 0.81 2.74; H30 3.90 -0.81 2.41; H31 2.90 -0.53 3.87; N32 1.81 -0.57 2.01; C33 1.47 -2.05 1.87; C34 2.00 -2.88 3.03; H35 3.10 -2.91 3.02; H36 1.67 -2.51 4.02; H37 1.66 -3.93 2.93; N38 -0.05 -1.95 1.86; C39 -0.79 -2.96 2.65; H40 -1.86 -2.73 2.60; H41 -0.66 -3.98 2.23; H42 -0.49 -2.98 3.70; Al(s) 2.02 0.20 0.17; Al(s) -0.12 2.28 0.35; Al(s) 2.29 -2.84 0.05; Al(s) -0.58 -1.97 0.02"}}, "notes": ["Whatever has over nine atoms other than H is in a wider cell than the rest. Each energy is taken against its own cell's clean slab.", "In RPBE the reactant lies above the free molecule at this structure, so that method's rates here mean little.", "No barrier was sought between the gas and its adsorbed state."], "run_times": ["a search for a fragment's poses with the learned potential PET-MAD (152 atoms): 1,519 s on 16 vCPUs (AMD EPYC).", "a search for a step's saddles with the learned potential PET-MAD (152 atoms): 2,340 s on 16 vCPUs (AMD EPYC).", "rev-vdW-DF2 search for a saddle and its ends in our DFT code, with the learned potential PET-MAD choosing the steps, 2 runs (152 atoms): 2,295 to 11,599 s each on 16 vCPUs (AMD EPYC, Intel Xeon).", "rev-vdW-DF2 relaxation of a slab in our DFT code (110 atoms): 31 s on 16 vCPUs (AMD EPYC).", "rev-vdW-DF2 single point on a slab in our DFT code, with a search for lower electronic states, 3 runs (110 to 152 atoms): 26 to 293 s each on 16 vCPUs (AMD EPYC).", "r²SCAN+rVV10 single point on a slab in our DFT code, with a search for lower electronic states, 2 runs (110 to 152 atoms): 165 to 226 s each on 16 vCPUs (AMD EPYC).", "optB88-vdW single point on a slab in our DFT code, with a search for lower electronic states, 2 runs (110 to 152 atoms): 61 to 115 s each on 16 vCPUs (AMD EPYC).", "RPBE single point on a slab in our DFT code, with a search for lower electronic states, 2 runs (110 to 152 atoms): 47 to 89 s each on 16 vCPUs (AMD EPYC).", "searches for saddles and their ends with a learned potential, and not DFT (152 atoms): 36 s on one shared H100.", "rev-vdW-DF2 force constants of an adsorbate by finite differences in our DFT code, 7 runs (152 atoms): 1,176 to 4,173 s each on 16 vCPUs (AMD EPYC, Intel Xeon)."]}